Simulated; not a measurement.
{"subject": "Diffusion of one Ta adatom on bare TiN(111), ending in Ti", "series": ["Adatoms on bare TiN(111), ending in Ti, in which the adatom changes", "Ta adatoms on bare faces of compounds and semiconductors, in which the substrate changes"], "substrate": "The cell has Ti₄₈N₃₆O₁₂ and one adatom, in 10.35 × 10.35 Å at 120°, and is 23.7 Å high. The slab was cut from the bulk crystal, with 7 atomic layers, of which 4 are Ti. The lowest 3 are held at the bulk's places. A held layer of O covers its back. Its lattice constants are r²SCAN+rVV10's. This slab's lowest state is magnetic in r²SCAN+rVV10, and more weakly so in RPBE, which wasn't checked against a measurement. In rev-vdW-DF2 the slab's moments of over 0.3 μB are all parallel. The clean slab was relaxed in each semilocal method, also from one random shake, which found nothing lower by over 0.02 eV.", "method": {"rev-vdW-DF2": "Plane-wave PAW in the DFT code, with a cutoff of 510 eV (the middle of a smooth one), 3 × 3 k-points centred on Γ, Gaussian smearing of 0.15 eV extrapolated to zero, and a dipole correction. Spin is collinear, with a free moment. Each site and saddle is converged to 0.03 eV/Å on DFT's own forces, and each saddle's DFT curvature along its path is negative or nearly zero, unless a doubt says otherwise. Forces had an SCF tolerance of 1e-6 eV an atom, which is looser than the default. Each energy had the default, and the program's search for lower electronic states. In a magnetic slab that search keeps the order of the slab's moments.", "r²SCAN+rVV10": "Converged in the same way in the same cell, with a cutoff of 570 eV. Its points began at rev-vdW-DF2's, and it had no search of its own for other sites or paths.", "RPBE": "Converged in the same way in the same cell, with a cutoff of 510 eV. Its points began at rev-vdW-DF2's, and it had no search of its own for other sites or paths.", "search": "The learned potential PET-MAD-S v1.6.0, corrected to this case's 13 rev-vdW-DF2 points, proposed the structures. From 6 unlike places it found 2 sites and traced 2 paths between sites. Exchange with the surface's atoms isn't covered. Every energy here is DFT's, but which sites a saddle joins, and the stability of each point in other directions, rest on that corrected potential.", "left_out": "The energies have no zero-point or thermal part, and no spin–orbit coupling. The cell is neutral, and the surface has no defects but those named."}, "known_errors": ["Against 87 measured barriers on flat faces, mostly of metals, r²SCAN+rVV10's median error is 26% (0.08 eV), more often too high than too low, which misses our mark of 20%. Between cases that share an adatom or a substrate and differ by over 0.1 eV, it has the right order in 169 of 186 pairs, with a mean error of 47% of the mean difference. The measurements have errors too, and those of different laboratories sometimes differ severalfold. Only 9 of them aren't on metals (Ge(001), Si(001), TiO2(110), graphene), and there the median error is 31% (0.09 eV), or 26% in PBEsol.", "Against 26 measured adsorption energies of metal atoms, nearly all on metals, r²SCAN+rVV10's median error is 26% (0.53 eV; always guessing the measured median gives 15%), and it binds too strongly in 21. That misses our mark of 10%.", "A harder search from other starts, begun on another potential, was made for 19 random cases of this sort (4 slower ones, on the less symmetric faces above all, had not ended, and may do worse). It changed 1 of 18 barriers by over 0.03 eV (+0.12 eV), and 3 more had a value in only one of the searches. Rearranged structures are only met by chance, and it met one over 0.1 eV below the usual search's lowest in 4 of those cases. In one its lowest site was 0.1 eV (3%) lower.", "Thicker or wider slabs of this sort weren't tried with an adatom."], "meanings": "An adsorption energy is from the clean slab and the free atom, and is negative where the atom binds. A barrier for hopping is the highest saddle on the lowest route that was found from the adatom's lowest site to a copy of it, less that site's energy. A structure counts as rearranged, and not as a site, if an atom of the slab has left its place, or if the adatom lies over 2 Å below where it would touch the slab from above (by covalent radii).", "doubts": ["Some of these results are doubtful; see the notes after them."], "energies_eV": {"barrier for hopping, in the easiest direction": {"rev-vdW-DF2": 0.217, "r²SCAN+rVV10": 0.258, "RPBE": 0.211}, "adsorption energy": {"rev-vdW-DF2": -6.199, "r²SCAN+rVV10": -6.215, "RPBE": -5.53}}, "agreement_between_methods": ["The barrier for hopping spans 0.047 eV among these 3 methods, or 21% of their mean size.", "The adsorption energy spans 0.685 eV among these 3 methods, or 11% of their mean size.", "They agree on the sign of each energy that more than one of them gives."], "rates_per_second": {"about": "At 25, 100, 250 and 400 °C, for crossing one copy of that saddle from the site that its barrier counts from, by transition-state theory with no tunnelling or recrossing. Every method takes rev-vdW-DF2's prefactors, which treat the adatom alone, on a held slab, as a quantum harmonic oscillator. The prefactors haven't been checked against measurements, and an error of 0.1 eV in a barrier changes a rate 49-fold at 25 °C and 5.6-fold at 400 °C.", "hopping, in the easiest direction": {"prefactor": "1.7e12, 1.7e12, 1.7e12, 1.7e12 (from vibrations of 1.5, 1.5 and 4.3 THz at the site, and 1.4 and 4.2 THz across the saddle)", "rev-vdW-DF2": "3.7e8, 2.0e9, 1.4e10, 4.0e10", "r²SCAN+rVV10": "7.4e7, 5.6e8, 5.6e9, 2.0e10", "RPBE": "4.6e8, 2.4e9, 1.6e10, 4.5e10", "fastest_over_slowest": "6.2, 4.3, 2.8, 2.2"}}, "routes_in_rev-vdW-DF2": {"barrier for hopping, in the easiest direction": "Routes of this height span the whole plane. On the corrected potential one of them has 2 moves, of 1.8 and 1.6 Å, and advances by (0.0, 3.0) Å."}, "sites_and_saddles_in_rev-vdW-DF2": {"lowest site": {"nearest_neighbours_A": "3 Ti at 2.61", "height_over_the_clean_slab's_outermost_atom_A": 1.99, "most_displaced_atom_of_the_slab": "Ti, by 0.07 Å", "adatom's_Bader_charge_e": -0.63, "adatom's_Hirshfeld_moment_muB_along_the_top_layer's": -1.49, "change_in_the_work_function_eV": -0.49, "atoms_around_the_adatom_A": "Ta 0.00 0.00 0.00; Ti 0.83 1.44 -2.01; Ti -1.67 0.00 -2.01; Ti 0.83 -1.45 -2.01; N -0.86 1.49 -3.15; N 1.72 0.00 -3.15; N -0.86 -1.49 -3.15; Ti -1.70 2.94 -1.96; Ti 3.40 0.00 -1.96; Ti -1.70 -2.94 -1.96"}, "saddle of the hop": {"energy_over_the_lowest_site_eV": 0.217, "nearest_neighbours_A": "2 Ti at 2.56, 1 Ti at 2.82", "height_over_the_clean_slab's_outermost_atom_A": 2.0, "most_displaced_atom_of_the_slab": "N, by 0.12 Å", "adatom's_Bader_charge_e": -0.62, "adatom's_Hirshfeld_moment_muB_along_the_top_layer's": -1.54, "change_in_the_work_function_eV": -0.51, "adatom's_rough_share_of_the_motion_along_the_path": 0.95, "atoms_around_the_adatom_A": "Ta 0.00 0.00 0.00; Ti 1.50 0.31 -2.05; Ti -1.03 -1.15 -2.05; Ti -1.00 1.73 -1.98; N -0.18 0.31 -3.23; Ti 1.51 -2.62 -1.95; N 2.41 -1.20 -3.11; N -0.17 -2.69 -3.11; Ti 1.53 3.27 -1.98; Ti -3.61 0.31 -1.98"}, "other site 1": {"energy_over_the_lowest_site_eV": 0.214, "nearest_neighbours_A": "1 Ti at 2.60, 1 Ti at 2.64, 1 Ti at 2.66", "height_over_the_clean_slab's_outermost_atom_A": 2.0, "most_displaced_atom_of_the_slab": "N, by 0.12 Å", "adatom's_Bader_charge_e": -0.62, "adatom's_Hirshfeld_moment_muB_along_the_top_layer's": -1.6, "change_in_the_work_function_eV": -0.52, "atoms_around_the_adatom_A": "Ta 0.00 0.00 0.00; Ti 1.59 -0.03 -2.05; Ti -0.92 1.42 -2.03; Ti -0.92 -1.47 -2.03; N -0.09 -0.03 -3.24; Ti 1.62 2.92 -1.98; Ti 1.62 -2.98 -1.98; Ti -3.50 -0.03 -1.98"}}, "clean_surface": {"work_function_eV": {"rev-vdW-DF2": 4.71, "r²SCAN+rVV10": 4.57, "RPBE": 4.34}, "top_layer's_d_band_centre_from_the_Fermi_level_eV": {"rev-vdW-DF2": {"Ti": 1.06}}, "largest_Hirshfeld_moment_of_an_atom_muB": {"rev-vdW-DF2": 0.62, "r²SCAN+rVV10": 0.79, "RPBE": 0.7}}, "free_atom": {"moment_muB": {"rev-vdW-DF2": 3.0, "r²SCAN+rVV10": 3.0, "RPBE": 3.0}}, "notes_on_the_results": {"doubts": ["For the lowest site and other site 1, the program warned in r²SCAN+rVV10 that it couldn't confirm the electronic state as the lowest.", "For the lowest site, the program warned in RPBE that it couldn't confirm the electronic state as the lowest."]}, "run_times": ["r²SCAN+rVV10 relaxation of a clean slab (96 atoms): 1,383 s on 16 vCPUs (AMD EPYC).", "rev-vdW-DF2 relaxation of a clean slab, 2 runs (96 atoms): 55 to 459 s each on 16 vCPUs (AMD EPYC).", "search for sites and paths on the learned potential PET-MAD-S v1.6.0 (97 atoms): 125 s on 8 vCPUs (AMD EPYC).", "rev-vdW-DF2 single points that steer the search in the DFT code, 3 runs (97 atoms): 249 to 954 s each on 16 vCPUs (AMD EPYC, Intel Xeon, Intel Xeon Platinum 8488C).", "search for sites and paths on the learned potential PET-MAD-S v1.6.0, corrected to the DFT points so far, 3 runs (97 atoms): 134 to 170 s each on 8 vCPUs (AMD EPYC, Intel Xeon).", "rev-vdW-DF2 points that settle a minimum, and its search for lower states, in the DFT code, 2 runs (97 atoms): 916 to 2,906 s each on 16 vCPUs (AMD EPYC 9755).", "rev-vdW-DF2 points that settle a saddle, and its search for lower states, in the DFT code (97 atoms): 779 s on 16 vCPUs (AMD EPYC).", "rev-vdW-DF2 single point of a clean slab, with the search for lower states, in the DFT code (96 atoms): 538 s on 16 vCPUs (AMD EPYC).", "rev-vdW-DF2 states of a free atom in the DFT code (1 atoms): 44 s on 8 vCPUs (AMD EPYC).", "rev-vdW-DF2 single points for the adatom's vibrations in the DFT code, 2 runs (97 atoms): 368 to 939 s each on 16 vCPUs (AMD EPYC, AMD EPYC 9755).", "r²SCAN+rVV10 single point of a clean slab, with the search for lower states, in the DFT code (96 atoms): 1,180 s on 16 vCPUs (AMD EPYC).", "r²SCAN+rVV10 states of a free atom in the DFT code (1 atoms): 64 s on 8 vCPUs (AMD EPYC).", "r²SCAN+rVV10 points that settle a minimum, and its search for lower states, in the DFT code, 2 runs (97 atoms): 2,395 to 4,382 s each on 32 vCPUs (AMD EPYC 9755, Intel Xeon).", "r²SCAN+rVV10 points that settle a saddle, and its search for lower states, in the DFT code (97 atoms): 3,772 s on 32 vCPUs (AMD EPYC 9755).", "RPBE relaxation of a clean slab, 2 runs (96 atoms): 45 to 466 s each on 16 vCPUs (AMD EPYC).", "RPBE single point of a clean slab, with the search for lower states, in the DFT code (96 atoms): 516 s on 16 vCPUs (AMD EPYC).", "RPBE states of a free atom in the DFT code (1 atoms): 22 s on 8 vCPUs (AMD EPYC).", "RPBE points that settle a minimum, and its search for lower states, in the DFT code, 2 runs (97 atoms): 822 to 996 s each on 16 vCPUs (AMD EPYC).", "RPBE points that settle a saddle, and its search for lower states, in the DFT code (97 atoms): 3,441 s on 16 vCPUs (AMD EPYC 9755)."]}